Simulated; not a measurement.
{"formula": "BaZn2P2", "space_group": "Pnma", "property": "relaxed structure and formation energy", "method": {"name": "r²SCAN", "program": "dft", "known_error": "On compounds other than oxides and halides in our tests, it missed measured formation enthalpies by 0.06 eV per atom and volumes by 1.6% on average. Its competing phases and elements may have used any of our builds. Put on one zero, their energies agreed within 0.13 meV per atom in nine of ten, but about one magnetic run in fifty ended in another state."}, "notes": ["A learned potential took the relaxation's first steps, and DFT finished it. No distortion of lower symmetry was looked for, except any that an order of spins or orbitals brings, so the crystal may be unstable against one.", "The hull is built from a list of measured and predicted phases of these elements, in the same method. Most of those were relaxed by a learned potential and then loosely by DFT, which in a few left the potential's cell as it was.", "A label such as Zn1 counts that element's sites, in the structure's order.", "The formation energy is relative to bcc Ba, hcp Zn and black P (measured enthalpies usually start from red P or else from white P, which lies higher)."], "caution": "Some of these results are doubtful; see the notes after them.", "structure": {"cell": {"a": 9.752, "b": 4.117, "c": 10.551}, "sites": [["Ba", "4c", 0.2469, 0.25, 0.1724], ["Zn", "4c", 0.0471, 0.25, 0.8828], ["Zn", "4c", 0.0996, 0.25, 0.4483], ["P", "4c", 0.3511, 0.25, 0.4587], ["P", "4c", 0.4799, 0.25, 0.8418]], "relaxed_in": "r²SCAN", "before_relaxation": {"source": "a calculated one from the Open Quantum Materials Database", "space_group": "Pnma", "cell": {"a": 9.809, "b": 4.142, "c": 10.6}, "sites": [["Ba", "4c", 0.2475, 0.25, 0.1732], ["Zn", "4c", 0.0475, 0.25, 0.883], ["Zn", "4c", 0.0994, 0.25, 0.449], ["P", "4c", 0.3509, 0.25, 0.4596], ["P", "4c", 0.479, 0.25, 0.8414]]}}, "values": {"formation_energy_eV_per_atom": -0.845, "energy_above_hull_meV_per_atom": 0, "cohesive_energy_eV_per_atom": 3.19, "band_gap_eV": 0.62, "gap_is_direct": true, "least_direct_gap_eV": 0.62, "density_g_per_cm3": 5.17, "volume_Å3_per_atom": 21.18, "magnetic_order": "none", "dimensions_of_bonding": 3, "is_polar": false, "nearest_neighbours_Å": {"Zn–P": 2.42, "Ba–P": 3.19}, "neighbours": {"Ba": "7 P at 3.19 to 3.51 Å and 9 Zn at 3.25 to 3.67 Å [2 more P at 4.10 to 4.16 Å]", "Zn1": "4 P (2 at 2.42, 1 at 2.46 and 1 at 2.54 Å) [ZnP₄, with angles of 95, 115 and 116°]", "Zn2": "4 P (1 at 2.46, 2 at 2.47 and 1 at 2.50 Å) [ZnP₄ tetrahedron, angles 105 to 115°]", "P1": "4 Zn (2 at 2.42, 1 at 2.46 and 1 at 2.54 Å) and 3 Ba (1 at 3.19 and 2 at 3.20 Å)", "P2": "4 Zn (1 at 2.46, 2 at 2.47 and 1 at 2.50 Å) and 4 Ba (2 at 3.37 and 2 at 3.51 Å)"}, "shortest_distances_of_other_pairs_Å": {"Zn–Zn": 3.03}, "lowest_mixture_of_other_formulas": [{"formula": "Ba2Zn2P3", "space_group": "C2/m", "share_of_atoms": 0.688, "formation_energy_eV_per_atom": -0.934, "structure_is_from": "Alexandria"}, {"formula": "Zn3P2", "space_group": "P4_2/nmc", "share_of_atoms": 0.263, "formation_energy_eV_per_atom": -0.277, "structure_is_from": "the Materials Project"}, {"formula": "BaZn13", "space_group": "Fm-3c", "share_of_atoms": 0.049, "formation_energy_eV_per_atom": -0.216, "structure_is_from": "the Materials Project"}], "energy_above_that_mixture_meV_per_atom": -119}, "measured": ["Measured on BaZn2P2 (I4/mmm): volume 21.37 Å³/atom (diffraction)."], "notes_on_the_results": {"notes": ["With a gap as narrow as this crystal's, r²SCAN can put the wrong valley lowest, as it does in Ge.", "Through its 7 P, Ba shares faces with 2 Ba and 1 Zn, edges with 2 Ba and 8 Zn, and corners with 8 Ba and 9 Zn. Through its 4 P, Zn1 shares edges with 5 Ba and 2 Zn, and corners with 3 Ba and 8 Zn (Zn–P–Zn 113 to 141°). Through its 4 P, Zn2 shares a face with 1 Ba, edges with 3 Ba and 2 Zn, and corners with 6 Ba and 8 Zn (Zn–P–Zn 113 to 141°).", "Only estimates put some other structures of this formula higher, so one may still be lower. They rest partly on a stored DFT result in the DFT code's r²SCAN+rVV10, shifted by a fit to the scale of the DFT code's r²SCAN, and partly on a structure that a learned potential relaxed, and DFT didn't. The nearest are in space groups I4/mmm and P-3m1, and are estimated to lie about 25 and 40 meV per atom higher.", "The relaxed crystal is itself among the listed phases, one built by analogy with a form of BaZn₂As₂.", "No moments survive from a start with parallel spins.", "The band gap is direct, at Γ.", "At its size, the gap in r²SCAN is typically 20 to 40% too narrow, by our tests, and can be under half the real one."]}, "run_times": {"relaxation_and_ground_state": ["The learned potential PET-MAD, first guess at the structure, which DFT may not use (20 atoms): 10 s on 4 vCPUs (AMD EPYC).", "r²SCAN single point, 3 runs (20 atoms): from 14 s to 20 s (both of those: 96 k-points) on 4 vCPUs (AMD EPYC), summing to 53 s.", "r²SCAN relaxation (20 atoms, 40 k-points, 5 steps): 10 s on 16 vCPUs (AMD EPYC).", "r²SCAN single point with band energies (20 atoms, 72 k-points, bands at 81 k-points): 17 s on 16 vCPUs (AMD EPYC).", "r²SCAN single point with band energies (20 atoms, 72 k-points, bands at 4 k-points): 18 s on 4 vCPUs (AMD EPYC).", "Together these used 13 vCPU-minutes."]}}